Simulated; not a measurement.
{"formula": "Sm3InS6", "space_group": "Pnnm", "property": "orbital make-up of the electronic states", "method": {"name": "r²SCAN, with Löwdin's projections of the states", "program": "our DFT code", "known_error": "In our tests on 61 crystals, our DFT code and VASP agreed within 0.05 eV on a centre and 1 point on a share nine times in ten, but another choice of orbitals often changes a share by 10 to 60% of itself, and typically moves a centre by 0.1 eV, or by 0.3 for an early metal's d and 0.7 for a metal's p."}, "notes": ["Our DFT code projects the states on free atoms' orbitals, made orthogonal by Löwdin's method, and our own script averages over energy, so counts and shares are approximate.", "A shell's centre is the mean energy of the middle 80% of its filled states, over all its element's atoms, and its marks are the means around their 10% and 90% points. Its count includes its share of the bonds, so a formally empty shell has one too.", "Energies are from the valence-band top, and states are counted down to −17 eV. A shell may have gaps between its marks, so its centre is a mean and needn't be a level. Weight in a distant band can pull a mark far out, and the centre too.", "The shares of the highest filled and the lowest empty state are means over any states that are degenerate with them. Those within 0.3 eV can differ, since a flatter band nearby can outweigh that state.", "The rest of the states lies in shells that aren't named, such as most elements' outer s, or in no orbital, as between the atoms. Most metals' empty p shells aren't projected on, so their neighbours' counts and shares take in part of that weight.", "The d shell of Sm is wide enough to take in part of the neighbours' states, so its weight in the filled states can be too high.", "These states are calculated without spin–orbit coupling, which would split In 5p.", "The remaining notes are on the crystal's structure and ground state.", "Sm is calculated as trivalent, with its 4f electrons held in the core, so their moment and levels are left out. Its PAW file is pslibrary's, regenerated with an added f projector that was set by agreement with VASP.", "Sm's empty 4f level may really lie below the conduction band, and narrow the gap.", "The gap in r²SCAN is typically 20 to 30% too narrow, by our tests."], "values": {"filled_shells": {"Sm 5d": {"electrons_per_atom": 1.8, "centre_eV": null, "lower_mark_eV": null, "upper_mark_eV": -1.0}, "In 5s": {"electrons_per_atom": 0.9, "centre_eV": -6.1, "lower_mark_eV": -12.6, "upper_mark_eV": -3.0}, "In 5p": {"electrons_per_atom": 1.5, "centre_eV": null, "lower_mark_eV": null, "upper_mark_eV": -1.6}, "S 3p": {"electrons_per_atom": 4.7, "centre_eV": -2.12, "lower_mark_eV": -4.0, "upper_mark_eV": -0.6}}, "shares_within_0.3_eV_of_the_valence_band_top_percent": {"S 3p": 92, "Sm 5d": 4, "In 5p": 1, "the rest": 3}, "shares_within_0.3_eV_of_the_conduction_band_bottom_percent": {"Sm 5d": 81, "S 3p": 11, "In 5s": 1, "the rest": 7}, "shares_of_the_highest_filled_state_percent": {"S 3p": 95, "Sm 5d": 3, "the rest": 3}, "shares_of_the_lowest_empty_state_percent": {"Sm 5d": 83, "S 3p": 9, "In 5s": 1, "the rest": 7}}, "structure": {"cell": {"a": 13.709, "b": 16.65, "c": 3.918}, "sites": [["Sm", "4g", 0.2482, 0.1059, 0], ["Sm", "4g", 0.311, 0.8538, 0], ["Sm", "4g", 0.4597, 0.2768, 0], ["In", "2a", 0, 0, 0], ["In", "2c", 0, 0.5, 0], ["S", "4g", 0.1114, 0.2528, 0], ["S", "4g", 0.1121, 0.885, 0], ["S", "4g", 0.182, 0.7135, 0], ["S", "4g", 0.1896, 0.4801, 0], ["S", "4g", 0.4054, 0.584, 0], ["S", "4g", 0.4794, 0.1034, 0]], "relaxed_in": "r²SCAN", "starting_structure": "a measured one from the Crystallography Open Database"}, "ground_state": {"method": "r²SCAN", "program": "our DFT code", "energy_above_hull_meV_per_atom": 0, "magnetic_order_without_4f_moments": "none"}, "notes_on_the_results": {"notes": ["Part of Sm 5d lies far down, among the s bands, which pull its lower mark down to −11.3 eV, and can pull its centre too, which comes out at −3.33 eV, so neither is given as a value.", "Part of In 5p lies far down, among the s bands, which pull its lower mark down to −12.3 eV, and can pull its centre too, which comes out at −6.08 eV, so neither is given as a value."]}, "run_times": {"this_property": ["Our DFT code, r²SCAN single point with density of states (40 atoms, 63 k-points, 224-point k-mesh for the density of states): 3.1 min on 16 vCPUs (AMD EPYC)."]}}